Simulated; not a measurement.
{"formula": "GeSi", "space_group": "F-43m", "property": "point defect", "of": {"defect": "interstitial Al"}, "method": {"name": "r²SCAN supercell at one k-point, searched from several starting structures in PBEsol, corrected for its size, and set against HSE06's band edges, with the energies of the states that are stable or nearly so from a larger supercell of 128 atoms", "program": "VASP 6.6.1, with our DFT code for the band edges and the permittivity, and pydefect 0.10.1 for the correction", "known_error": "This sort of defect wasn't checked systematically, but donors' levels deeper than 0.1 eV were 0.4 eV from measured ones on average, and anion vacancies' 0.6 eV; formation energies were 0.5 eV off for Schottky and Frenkel pairs, nearly all in halides, and a like calculation of neutral oxygen vacancies was 0.8 eV off; those tests had no larger supercell."}, "caution": "Some of these results are doubtful; see the notes after them.", "structure": {"cell": {"a": 5.545}, "sites": [["Ge", "4a", 0, 0, 0], ["Si", "4c", 0.25, 0.25, 0.25]], "relaxed_in": "r²SCAN", "starting_structure": "a calculated one from the Materials Project"}, "values": {"host_band_gap_eV": 1.1, "stable_charges": [1, 0], "transition_levels": [{"charges": "+1/0", "above_valence_band_eV": 1.07, "below_conduction_band_eV": 0.02, "kind": "shallow donor"}], "formation_energy_with_fermi_level_at_valence_band_top_eV": {"+3": 3.33, "+2": 2.65, "+1": 2.47, "0": 3.55}, "formation_energy_with_fermi_level_in_mid_gap_eV": 3.02, "growth_for_these_energies": {"favours_the_defect": "most", "chemical_potentials_from_elements_at_0_K_eV": {"Al": 0.0}, "in_equilibrium_with": ["elemental Al"]}}, "ground_state": {"method": "r²SCAN", "program": "our DFT code", "energy_above_hull_meV_per_atom": 13, "magnetic_order": "none"}, "notes_on_the_results": {"notes": ["Charges from +3 to −1 were calculated, in a supercell of 54 atoms whose images lie 11.8 Å apart. There, at one mean-value k-point, away from Γ, VASP relaxed 13 defect structures with PBEsol, and then, with r²SCAN, the best at each charge that the defect held. A relaxation stops, often at its first step in the second functional, once it is predicted to gain under 4 meV more in the first or 8 meV in the second, and that gain is counted. One that runs out of steps may have up to 50 meV left. The size correction (after Kumagai and Oba) uses a static permittivity of 13.0.", "Aligned by the mean electrostatic potential, HSE06's valence-band top lies 0.20 eV below r²SCAN's, and its conduction-band bottom 0.13 eV above r²SCAN's, whose gap is 0.78 eV with the supercell's settings. Unless it is said below, a deep level stays put while those edges move, so its depth changes by that edge's shift.", "With r²SCAN, VASP also relaxed the states that are stable or nearly so in a larger supercell, of 128 atoms whose images lie 15.7 Å apart, and corrected them likewise. That changed their energies by −0.01 eV at +2, +0.01 eV at +1 and 0.00 eV at 0. The results include those changes, while the structures and any other state's energy are the first cell's. Counting from the valence-band top, the first cell alone gave (+1/0) shallow, about 0.023 eV from the conduction-band bottom by a hydrogen-like model.", "The level (+1/0) is shallow: no deeper state of its electron was found by a search that began in PBEsol, and a hydrogen-like model with a calculated band mass of 0.29 free-electron masses binds it by roughly 0.023 eV.", "At a charge of +1, it has 4 Si at 2.50 Å and 6 Ge at 2.82 Å.", "With the Fermi level at the valence-band top, the formation energy is 5.20 eV at a charge of −1. By these runs that charge is never stable, and in a larger cell the defect may not keep it.", "At a charge of +3 and +2, where it isn't stable, the last carriers may be the band's own, which only so small a cell holds near the defect. The size correction reaches 1.7 eV in the first supercell, so the energy at a charge of +3 is less sure. Only its likeliest places were calculated, so a lower one may have been missed. Only the nearest neighbours are listed, so longer bonds may be left out.", "Another form of this crystal is 5 meV per atom lower, so this one may be unstable to a distortion that this supercell can't hold.", "The functionals r²SCAN and HSE06 agree that this defect can turn positive (a donor level), and that it is stable at a charge of +1 and 0. A level counts here however deep it is, and needn't dope the crystal. Further charges may be stable in HSE06. The one level that can be compared is (+1/0): r²SCAN and HSE06 make it shallow by the same hydrogen-like model, and differ by 1% of the gap. These results aren't independent: the hybrid starts from r²SCAN's structures and spins and tries no other charge, and r²SCAN takes HSE06's band edges. The defect wasn't calculated in DD-RSH-CAM.", "Across a series of dopants between the atoms in this crystal, r²SCAN and HSE06 agree on the trend of the levels that both give as values. Among 7 dopants, 25 pairs of those levels have the same charges and lie at least 5% of the gap apart in some functional, and both put 25 of these pairs in the same order. That leaves out any level that one of them doesn't settle, on which they may agree less. On whether a dopant can turn positive, negative, both or neither anywhere in the gap, they agree for 14 of the 14 whose stable charges both give. DD-RSH-CAM has too few of those levels to be compared.", "The remaining notes are on the crystal's structure and ground state.", "At its size, the gap in r²SCAN is typically 20 to 40% too narrow, by our tests, and can be under half the real one."]}, "run_times": {"this_property": ["Our DFT code, r²SCAN single point (2 atoms, 6×6×6 k-mesh): 2 s on 4 vCPUs (AMD EPYC 9R05).", "Our DFT code, HSE06 single point with band energies (2 atoms, 7×7×7 k-mesh, bands at 3 k-points): 6 s on 16 vCPUs (AMD EPYC).", "Our DFT code, r²SCAN single point with band energies (2 atoms, 432 k-points, bands at 4 k-points): 3 s on 4 vCPUs (Intel Xeon 6975P-C).", "Our DFT code, r²SCAN DFPT Γ-point phonons, permittivity and Born charges with their ground state (2 atoms, 7×7×7 k-mesh, 10×10×10 k-mesh for the density and further k-points of its own for the field's response): 12 s on 4 vCPUs (Intel Xeon 6975P-C).", "pydefect, finite-size charge corrections, 18 runs: 2 to 4 s each on 4 vCPUs (AMD EPYC), summing to 38 s.", "Its runs, timed or not, include those on the perfect crystal, and any on an element, but not those behind its hull of competing phases."]}}